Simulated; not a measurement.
{"formula": "Ca2BiSbO6", "space_group": "P2_1/m", "property": "spin–orbit splittings at the band edges", "method": {"name": "r²SCAN with spin–orbit coupling", "program": "dft", "known_error": "In our tests on 11 semiconductors with no atom heavier than tellurium, r²SCAN's split-off energies were typically 5% under the measured ones (in Carrier and Wei, arXiv:cond-mat/0403409), while its gaps are usually too narrow, and its spin splittings have had only one test against measurement (Sakano et al., arXiv:1205.3005)."}, "notes": ["The bands, and so the gap, were made self-consistent with spin–orbit coupling, with no atom moved.", "The crystal has an inversion, which with time reversal keeps every level twofold, so no band's spins are split.", "Coordinates of k are in the reciprocal axes of the conventional cell.", "The remaining notes are on the crystal's structure and ground state.", "The gap in r²SCAN is typically 20 to 30% too narrow, by our tests.", "With spin–orbit coupling a gap in r²SCAN is usually too narrow, so it needn't be nearer the real one than the gap without."], "values": {"r²SCAN_gap_without_the_coupling_eV": 1.18, "r²SCAN_gap_with_the_coupling_eV": 1.07, "valence_top_at": "zone-boundary point k = (0.5, 0, −0.5)", "conduction_bottom_at": "zone-boundary point k = (0.5, 0, 0)", "valence_spin_splitting_meV": 0, "valence_spin_splitting_coefficient_α_eV_Å": 0, "conduction_spin_splitting_meV": 0, "conduction_spin_splitting_coefficient_α_eV_Å": 0}, "structure": {"cell": {"a": 5.718, "b": 8.108, "c": 5.92, "beta": 90.62}, "sites": [["Ca", "2e", 0.0066, 0.25, 0.4443], ["Ca", "2e", 0.4932, 0.25, 0.9465], ["Bi", "2a", 0, 0, 0], ["Sb", "2d", 0.5, 0, 0.5], ["O", "2e", 0.6126, 0.25, 0.5532], ["O", "2e", 0.8608, 0.25, 0.0752], ["O", "4f", 0.2119, 0.0591, 0.6639], ["O", "4f", 0.3418, 0.0568, 0.2128]], "relaxed_in": "r²SCAN", "starting_structure": "a calculated one from the Alexandria database"}, "ground_state": {"method": "r²SCAN", "program": "dft", "energy_above_hull_meV_per_atom": 93, "magnetic_order": "none"}, "notes_on_the_results": {"notes": ["Without the coupling, neither edge is a threefold level that lies clear of the other bands, so no split-off energy is given."]}, "run_times": {"this_property": ["r²SCAN+SOC single point with band energies (20 atoms, 36 k-points, with a search for the band edges over many further k-points): 16 s on 16 vCPUs (AMD EPYC)."]}}